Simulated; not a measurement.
{"formula": "Pt5GaSn", "space_group": "P4/mmm", "property": "Mössbauer parameters", "of": {"nucleus": "119Sn"}, "method": {"name": "r²SCAN", "program": "dft", "known_error": "In our tests its isomer shifts missed 27 measured ones by 0.12 mm/s on average, and its splittings were typically a quarter off, and too large for tin(II)."}, "notes": ["The parameters are for atoms at rest. Velocities are for the γ ray of 23.87 keV. The splitting has the sign of eQVzz, for the excited level's tabulated quadrupole moment Q of −132 mb (Stone, IAEA, INDC(NDS)-0833, 2021).", "The isomer shift is against CaSnO₃ or SnO₂, from the density at the nucleus by a straight line that is fitted to the measured shifts of 27 sites. How well it ranks similar crystals hasn't been tested.", "Spin–orbit coupling is left out, which can move the gradients at and beside Pt and Sn. In our tests it moved some heavy elements' by next to nothing, and Bi's in Bi₂Se₃ by over half."], "values": {"sites": {"Sn": {"isomer_shift_mm_per_s": 1.35, "quadrupole_splitting_mm_per_s": 0.62, "Vzz_1e21_V_per_m2": -7.48, "asymmetry": 0, "Vzz_axis": "along c"}}}, "structure": {"cell": {"a": 3.934, "c": 7.61}, "sites": [["Pt", "1a", 0, 0, 0], ["Pt", "4i", 0, 0.5, 0.2523], ["Ga", "1c", 0.5, 0.5, 0], ["Sn", "1b", 0, 0, 0.5]], "relaxed_in": "r²SCAN", "starting_structure": "a guess, made by putting other elements into a known structure and scaling its cell"}, "ground_state": {"method": "r²SCAN", "program": "dft", "energy_above_hull_meV_per_atom": 57, "magnetic_order": "none"}, "notes_on_the_results": {"notes": ["By Löwdin's projections, Sn's valence shell holds 1.39 s and 2.78 p electrons, of which the p orbital along the axis of Vzz holds 1.00 electrons, and the two across it 0.89 each on average. These counts move charge from anions to cations, so they compare only between sites with like neighbours, and to about 0.03 electron. In our tests an imbalance of under 0.2 electron followed the gradient poorly. In a few test crystals an s electron was worth about +3.6 mm/s of shift, and a p electron −0.4."]}, "run_times": {"this_property": ["r²SCAN single point with electric field gradients (7 atoms, 3,388 k-points): 14 s on 16 vCPUs (AMD EPYC).", "r²SCAN single point with electric field gradients (7 atoms, 1,536 k-points): 23 s on 4 vCPUs (AMD EPYC).", "r²SCAN single point (7 atoms, 810 k-points): 21 s on 4 vCPUs (AMD EPYC).", "Together these used 6.7 vCPU-minutes."]}}